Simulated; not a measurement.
{"formula": "C10H8N2S2", "space_group": "C222_1", "property": "electric field gradients and quadrupole couplings", "method": {"name": "r²SCAN+rVV10", "program": "dft", "known_error": "In our tests on 74 crystals, 83 quadrupole couplings of various elements lay typically 10% from the measured ones, and within 25% four times in five, though small ones can be far off."}, "notes": ["The gradients are for atoms at rest. Vzz is the tensor's principal value of largest size. A coupling is the size of eQVzz/h, for the isotope's tabulated quadrupole moment Q (Stone, IAEA, INDC(NDS)-0833, 2021). A site's number counts its element's sites in the structure's order.", "Our tests had no ²H, and no ¹⁴N in a molecule. Where water or a CH₃, NH₃ or NH₄ group turns, a measured coupling is an average, and can be far smaller.", "The remaining notes are on the crystal's structure and ground state.", "In a crystal of molecules, the gap in r²SCAN+rVV10 was typically 35 to 45% narrower than by G₀W₀ in our tests."], "values": {"sites": {"C1": {"Vzz_1e21_V_per_m2": 2.43, "asymmetry": 0.26}, "C2": {"Vzz_1e21_V_per_m2": 3.39, "asymmetry": 0.6}, "C3": {"Vzz_1e21_V_per_m2": 3.08, "asymmetry": 0.48}, "C4": {"Vzz_1e21_V_per_m2": 2.2, "asymmetry": 0.22}, "C5": {"Vzz_1e21_V_per_m2": -3.01, "asymmetry": 0.48}, "H1": {"Vzz_1e21_V_per_m2": 2.74, "asymmetry": 0.07, "isotope": "2H", "quadrupole_coupling_size_MHz": 0.189, "highest_NQR_line_MHz": 0.145}, "H2": {"Vzz_1e21_V_per_m2": 2.85, "asymmetry": 0.09, "isotope": "2H", "quadrupole_coupling_size_MHz": 0.197, "highest_NQR_line_MHz": 0.152}, "H3": {"Vzz_1e21_V_per_m2": 2.59, "asymmetry": 0.09, "isotope": "2H", "quadrupole_coupling_size_MHz": 0.179, "highest_NQR_line_MHz": 0.138}, "H4": {"Vzz_1e21_V_per_m2": 2.92, "asymmetry": 0.07, "isotope": "2H", "quadrupole_coupling_size_MHz": 0.202, "highest_NQR_line_MHz": 0.155}, "N": {"Vzz_1e21_V_per_m2": -9.52, "asymmetry": 0.28, "Vzz_axis": "at 58° to its shortest bond (to C)", "isotope": "14N", "quadrupole_coupling_size_MHz": 4.7, "highest_NQR_line_MHz": 3.86}, "S": {"Vzz_1e21_V_per_m2": -25.4, "asymmetry": 0.79, "isotope": "33S", "quadrupole_coupling_size_MHz": 42.7, "highest_NQR_line_MHz": 23.5}}}, "structure": {"cell": {"a": 6.485, "b": 8.425, "c": 17.229}, "sites": [["C", "8c", 0.004, 0.0121, 0.1277], ["C", "8c", 0.0307, 0.1279, 0.4282], ["C", "8c", 0.1205, 0.3999, 0.9189], ["C", "8c", 0.1378, 0.4825, 0.1372], ["C", "8c", 0.1653, 0.0616, 0.6614], ["H", "8c", 0.031, 0.3621, 0.5611], ["H", "8c", 0.0012, 0.4279, 0.1619], ["H", "8c", 0.0989, 0.1863, 0.0438], ["H", "8c", 0.1596, 0.0197, 0.856], ["N", "8c", 0.2184, 0.1734, 0.4512], ["S", "8c", 0.1501, 0.2124, 0.7331]], "relaxed_in": "r²SCAN+rVV10", "starting_structure": "a measured one from the Crystallography Open Database"}, "ground_state": {"method": "r²SCAN+rVV10", "program": "dft", "energy_above_hull_meV_per_atom": 246, "magnetic_order": "none"}, "notes_on_the_results": {"notes": ["By Löwdin's projections, N's p orbital along the axis of Vzz holds 1.61 electrons, and the two across it 1.14 each on average. These counts move charge from anions to cations, so they compare only between sites with like neighbours, and to about 0.03 electron. In our tests such counts followed large changes of a gradient, but not always those of about 10%."]}, "run_times": {"this_property": ["r²SCAN+rVV10 single point with electric field gradients (44 atoms, 96 k-points): 13 s on 16 vCPUs (AMD EPYC).", "r²SCAN+rVV10 single point (44 atoms, 96 k-points): 21 s on 16 vCPUs (AMD EPYC).", "Together these used 9.1 vCPU-minutes."]}}